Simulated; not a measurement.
{"formula": "Sb2O2BrCl", "space_group": "P4mm", "property": "band gap", "method": {"name": "HSE06, without phonons or spin–orbit coupling, but for the values that name the coupling", "program": "dft", "known_error": "In our tests on 31 oxides and halides of Zn, Cd, Ga, In, Ge, Sn or Sb, HSE06's gap was nearly always narrower than the measured one, by 0.55 eV on average."}, "notes": ["HSE06's band edges were sought on its k-mesh, at points where the ground state's bands lie at or near their edges, and where its own levels pointed to a narrower gap. So a place that symmetry doesn't fix is usually taken from those bands, and is only rough.", "The change that spin–orbit coupling makes to the gap is from HSE06 made self-consistent with it.", "Coordinates of k are in the reciprocal axes of the conventional cell."], "values": {"band_gap_eV": 2.47, "gap_type": "indirect", "valence_top_at": "near k = (0.39, 0, 0.5)", "conduction_bottom_at": "Z", "least_direct_gap_eV": 3.17, "least_direct_gap_at": "Z", "band_gap_with_spin_orbit_eV": 2.39, "least_direct_gap_with_spin_orbit_eV": 3.1}, "structure": {"cell": {"a": 3.783, "c": 7.855}, "sites": [["Sb", "1a", 0, 0, 0], ["Sb", "1b", 0.5, 0.5, 0.3089], ["O", "2c", 0.5, 0, 0.1543], ["Br", "1a", 0, 0, 0.5069], ["Cl", "1b", 0.5, 0.5, 0.83]], "relaxed_in": "r²SCAN+rVV10", "starting_structure": "a calculated one from the Open Quantum Materials Database"}, "ground_state": {"method": "r²SCAN+rVV10", "program": "dft", "energy_above_hull_meV_per_atom": 31, "band_gap_eV": 1.92, "band_gap_with_spin_orbit_eV": 1.85, "magnetic_order": "none"}, "run_times": {"this_property": ["HSE06 single point with band energies, 2 runs (6 atoms): 11 s (75 k-points, bands at 2 k-points) and 16 s (72 k-points, bands at 4 k-points) on 16 vCPUs (Intel Xeon).", "HSE06+SOC single point with band energies (6 atoms, 75 k-points, bands at 2 k-points): 54 s on 16 vCPUs (Intel Xeon).", "Together these used 22 vCPU-minutes."]}}